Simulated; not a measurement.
{"formula": "MoRuP", "space_group": "Pnma", "property": "surface energy and work function", "of": {"face": "(1 0 0)", "termination": "P, with Ru at 0.73 Å beneath it as cut"}, "method": {"name": "r²SCAN on a slab", "program": "dft", "known_error": "In our r²SCAN tests, work functions were 0.2 eV too low on average and up to 0.7 (37 faces of 16 crystals), and five elements' mean surface energies within 21% of measurement; compounds' are untested."}, "notes": ["Those differ slightly, which adds to the error of any difference between the runs, and can by itself fail a check.", "The surface stress is rough: in our test on one face of a metal, it went from 0.8 to 1.9 N/m with the mesh and the thickness.", "The moments are sizes, for each element's outermost atoms, however deep those lie. Each is within a sphere whose radius is about 0.4 of its atom's shortest bond, so a change in that bond at the face changes the value by that alone.", "The cut isn't flat, but goes round some atoms.", "The cut breaks 22.6 Mo–Ru (2.86 to 2.87 Å), 22.6 Ru–P (2.35 to 2.38 Å), 15.1 Mo–P (2.75 Å) and 7.5 Mo–Mo (3.26 Å) bonds per nm², for the two new faces together.", "The slab is bare and stoichiometric. A learned potential (PET-OMat) chose its cut and starting positions, from which r²SCAN relaxed it. A reconstruction may have been missed, and no other thickness was tried.", "The remaining notes are on the crystal's structure and ground state.", "The measured crystal that matches it was made under high pressure, and may be only metastable at normal pressure.", "r²SCAN can give a metal moments that are too large, or that the real one lacks, and can choose the wrong order."], "caution": "Some of these results are doubtful; see the notes after them.", "structure": {"cell": {"a": 6.105, "b": 3.818, "c": 6.945}, "sites": [["Mo", "4c", 0.0264, 0.25, 0.1676], ["Ru", "4c", 0.1419, 0.25, 0.5673], ["P", "4c", 0.2605, 0.25, 0.8818]], "relaxed_in": "r²SCAN", "starting_structure": "a measured one from the Crystallography Open Database", "slab": {"atoms": 24, "thickness_A": 12.2, "surface_cell": {"a": 3.82, "b": 6.94, "gamma": 90.0}}}, "values": {"surface_energy_J_per_m2": 2.33, "work_function_eV": 4.83, "tensile_surface_stress_averaged_over_directions_N_per_m": -1.1, "outer_atoms_move_out_from_slab_middle_A": {"P": -0.36}, "moment_within_spheres_of_topmost_atoms_μB": {"Mo": 0.0}, "their_moment_within_spheres_in_the_crystal_μB": {"Mo": 0.49}}, "ground_state": {"method": "r²SCAN", "program": "dft", "energy_above_hull_meV_per_atom": 0, "magnetic_order": "antiferromagnetic"}, "notes_on_the_results": {"notes": ["The slab loses the crystal's weak moments, of up to 0.49 μB, so its energy is counted from the crystal without them. A run can lose moments even where they would lower its energy, so a slab with moments may be lower.", "The crystal itself has a stress across the face that comes to 1.5 N/m, so the surface stress may be off by about as much.", "The remaining notes are on the crystal's structure and ground state.", "Learned potentials relaxed some other structures of this formula and put them higher, and DFT didn't calculate them, so one may still be lower."]}, "run_times": {"this_property": ["The learned potential PET-OMat, first guess at the structure, which DFT may not use (12 atoms): 10 s on 4 vCPUs (Intel Xeon).", "The learned potential PET-OMat, screening and relaxations of candidate slabs, 3 runs (at most 96 atoms): from 46 s (1 face) to 3.9 min (13 faces) on 16 vCPUs (AMD EPYC), summing to 5.8 min.", "r²SCAN relaxation in a fixed cell, 3 runs (spin-polarised, cell with vacuum): from 3.5 min (24 atoms, 60 k-points, 7 steps) to 4.3 min (60 atoms, 24 k-points, 6 steps) on 16 vCPUs (AMD EPYC), summing to 11 min.", "r²SCAN single point (60 atoms, 48 k-points, spin-polarised, cell with vacuum): 78 min on 16 vCPUs (AMD EPYC).", "r²SCAN single point, 6 runs: from 20 s (12 atoms, 1,320 k-points) to 2.3 min (24 atoms, 135 k-points, spin-polarised, cell with vacuum) on 16 vCPUs (AMD EPYC), summing to 5.7 min.", "r²SCAN relaxation in a fixed cell (24 atoms, 60 k-points, spin-polarised, cell with vacuum, 7 steps): 7.5 min on 16 vCPUs (AMD EPYC).", "Together these used 29 vCPU-hours.", "These runs were for 3 cuts of its faces together."]}}